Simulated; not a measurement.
{"formula": "HfRuPt2", "space_group": "P4/mmm", "property": "relaxed structure and formation energy", "method": {"name": "r²SCAN", "program": "dft", "known_error": "On alloys and other crystals with few anions or none in our tests, it missed measured formation enthalpies by 0.05 eV per atom and volumes by 1.5% on average. Its competing phases and elements may have used any of our builds. Put on one zero, their energies agreed within 0.13 meV per atom in nine of ten, but about one magnetic run in fifty ended in another state."}, "notes": ["A learned potential took the relaxation's first steps, and DFT finished it. No distortion of lower symmetry was looked for, except any that an order of spins or orbitals brings, so the crystal may be unstable against one.", "The values with spin–orbit coupling rest on a further run, with no atom moved. All the others leave it out.", "The hull is built from a list of measured and predicted phases of these elements, in the same method. Most of those were relaxed by a learned potential and then loosely by DFT, which in a few left the potential's cell as it was.", "In our tests the cohesive energies of 22 transition metals missed by 0.4 eV per atom on average, and a compound carries its elements' errors in proportion.", "The states at the Fermi level are averaged over about 0.1 eV.", "The formation energy is relative to hcp Hf, hcp Ru and fcc Pt.", "Our list of phases has no other structure of this formula, so none was compared."], "values": {"formation_energy_eV_per_atom": -0.876, "energy_above_hull_meV_per_atom": 35, "cohesive_energy_eV_per_atom": 6.88, "band_gap_eV": 0.0, "states_at_fermi_level_per_eV_per_atom": 0.59, "unenhanced_sommerfeld_coefficient_mJ_per_K2_per_mol_of_atoms": 1.39, "density_g_per_cm3": 17.8, "volume_Å3_per_atom": 15.62, "magnetic_order": "none", "formation_energy_with_spin_orbit_eV_per_atom": -0.869, "band_gap_with_spin_orbit_eV": 0.0, "states_at_fermi_level_with_spin_orbit_per_eV_per_atom": 0.58, "dimensions_of_bonding": 3, "is_polar": false, "nearest_neighbours_Å": {"Hf–Ru": 2.77, "Pt–Pt": 2.77}, "neighbours": {"Hf": "4 Ru at 2.77 Å and 8 Pt at 2.83 Å [cuboctahedron]", "Ru": "4 Hf at 2.77 Å and 8 Pt at 2.83 Å [cuboctahedron]", "Pt": "4 Pt at 2.77 Å, 4 Hf at 2.83 Å and 4 Ru at 2.83 Å [cuboctahedron]"}, "shortest_distances_of_other_pairs_Å": {"Hf–Hf": 3.91, "Ru–Ru": 3.91}, "lowest_mixture_of_other_formulas": [{"formula": "HfPt3", "space_group": "P6_3/mmc", "share_of_atoms": 0.667, "formation_energy_eV_per_atom": -1.15, "structure_is_from": "the Materials Project"}, {"formula": "HfRu", "space_group": "Pm-3m", "share_of_atoms": 0.167, "formation_energy_eV_per_atom": -0.864, "structure_is_from": "the Materials Project"}, {"formula": "Ru", "share_of_atoms": 0.167}], "energy_above_that_mixture_meV_per_atom": 35}, "structure": {"cell": {"a": 3.914, "c": 4.079}, "sites": [["Hf", "1a", 0, 0, 0], ["Ru", "1c", 0.5, 0.5, 0], ["Pt", "2e", 0, 0.5, 0.5]], "relaxed_in": "r²SCAN", "before_relaxation": {"source": "a calculated one from the Alexandria database", "space_group": "P4/mmm", "cell": {"a": 3.929, "c": 4.092}, "sites": [["Hf", "1a", 0, 0, 0], ["Ru", "1c", 0.5, 0.5, 0], ["Pt", "2e", 0, 0.5, 0.5]]}}, "notes_on_the_results": {"notes": ["No lower state came from starting with parallel or opposed spins."]}, "run_times": {"relaxation_and_ground_state": ["The learned potential PET-MAD, first guess at the structure, which DFT may not use (4 atoms): 12 s on 4 vCPUs (Intel Xeon).", "r²SCAN single point, 11 runs: from 6 s (4 atoms, 490 k-points, light settings) to 21 s (8 atoms, 250 k-points, spin-polarised, light settings) on 4 vCPUs (AMD EPYC), summing to 2.0 min.", "r²SCAN relaxation (4 atoms, 588 k-points, 4 steps): 11 s on 4 vCPUs (AMD EPYC).", "r²SCAN relaxation (4 atoms, 3,168 k-points, 5 steps): 13 s on 16 vCPUs (AMD EPYC).", "r²SCAN single point with band energies (4 atoms, 686 k-points, bands at 307 k-points): 14 s on 4 vCPUs (AMD EPYC).", "r²SCAN single point with density of states (4 atoms, 2,662 k-points): 14 s on 4 vCPUs (AMD EPYC).", "r²SCAN+SOC single point with density of states (4 atoms, 2,662 k-points): 19 s on 16 vCPUs (AMD EPYC).", "Together these used 20 vCPU-minutes."]}}